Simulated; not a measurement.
{"formula": "Se", "space_group": "C2/c", "property": "refractive index and optical absorption", "method": {"name": "r²SCAN+rVV10 by independent particles, moved to HSE06's gap, without excitons, local fields, phonons or spin–orbit coupling", "program": "dft", "known_error": "In our tests on 54 crystals with direct gaps over 1.2 eV, it missed the refractive index measured below the gap by 3% on average, while Abbe numbers were about a quarter too high, and absorption near the edge was often only half the measured."}, "notes": ["Local fields would lower the index and the absorption most for light polarised perpendicular to its chains.", "Coordinates of k are in the reciprocal axes of the conventional cell."], "caution": "The crystal's structure or ground state is in some doubt; see the notes after the results.", "values": {"refractive_index_at_long_wavelengths": 3.06, "electronic_permittivity": 9.36, "refractive_index_at_589_nm": 3.37, "refractive_index_at_589_nm_by_polarisation": {"at 25° from c": 2.73, "along b": 3.33, "at 45° from a": 3.94}, "birefringence_at_long_wavelengths": 1.0, "birefringence_at_589_nm": 1.216, "abbe_number": null, "onset_of_direct_absorption_at_1_per_μm_eV": 1.19, "onset_above_band_gap_eV": 0.2, "onset_of_direct_absorption_at_10_per_μm_eV": 1.6, "direct_absorption_at_589_nm_per_μm": 18, "efficiency_of_an_ideal_solar_cell_0.5_μm_thick_by_direct_absorption_percent": 25.7}, "measured": ["Measured on Se (α-monoclinic, P21/c): electronic permittivity 6.1.", "Measured on Se (amorphous): electronic permittivity 6.6 (298 K).", "Measured on Se (amorphous, glassy): refractive index 2.93 (at 589.3 nm).", "Measured on Se (trigonal, class 32, P3121): refractive index 2.737 (single crystal, at 1150 nm, in the basal plane).", "Measured on Se (amorphous, glassy): refractive index 2.78 (at 589.3 nm).", "Measured on Se (P3121): refractive index 3 (at 589 nm, in the basal plane, 298 K).", "Measured on Se (red amorphous): refractive index 2.92.", "Measured on Se (P3121): refractive index 3 (at 589 nm, in the basal plane, uniaxial form).", "Measured on Se (trigonal, P3121): size of the birefringence 1.04."], "structure": {"cell": {"a": 5.67, "b": 8.025, "c": 5.403, "beta": 110.03}, "sites": [["Se", "8f", 0.2139, 0.1413, 0.3297]], "relaxed_in": "r²SCAN+rVV10", "starting_structure": "a calculated one from the Alexandria database"}, "ground_state": {"method": "r²SCAN+rVV10", "program": "dft", "energy_above_hull_meV_per_atom": 74, "magnetic_order": "none"}, "notes_on_the_results": {"notes": ["Every transition is moved up by 0.55 eV, which makes the least direct gap 1.17 eV, as in HSE06. The band gap in HSE06 is 0.99 eV, and without phonons nothing is absorbed between the two.", "The transition across r²SCAN+rVV10's least direct gap, at a point near k = (0.54, 0, −0.34), is allowed: its Kane energy 2|p|²/m is 1.12 eV, as a mean over polarisations.", "Some polarisation reaches 1 per μm at 1.17 eV, and at 1.64 eV all of them do, a spread of 0.47 eV. The first polarisation lies nearly perpendicular to the ab plane and the last at 11° from a, 74° apart.", "Up to 8 eV, the mean ε₂, smoothed by 0.1 eV, has a peak of 8.6 at 3.2 eV.", "Light of 589 nm lies above the direct gap, so the index there is the real part of a complex one, which we haven't tested and which can change fast with the wavelength. The mean index doesn't rise from 656 nm to 486, where it is 3.36 and 3.30, so it has no Abbe number.", "Sunlight (AM1.5G) offers 48.6 mA/cm² above the band gap of 0.99 eV, of which a film 500 nm thick on a mirror, with no reflection at its front, absorbs 39.9 by direct transitions. With only the radiative loss of a perfect absorber with that gap, a film's efficiency would be 25.7%.", "The onsets share the error of HSE06's gap. In our tests on 27 semiconductors to which it gave under 1 eV, HSE06 missed the measured gap by 0.2 eV on average.", "The remaining notes are on the crystal's structure and ground state.", "Another structure of this formula, a measured one (COD 9008579) in space group P3_221, lies 74 meV per atom below the crystal.", "In r²SCAN+rVV10, a gap as narrow as this crystal's is often half the real one, or less."]}, "run_times": {"this_property": ["HSE06 single point with band energies (4 atoms, 180 k-points, bands at 5 k-points): 9 s on 16 vCPUs (AMD EPYC).", "r²SCAN+rVV10 single point with independent-particle optics (4 atoms, 294 k-points, 54 bands, k·p interpolation between the k-points): 40 s on 4 vCPUs (Intel Xeon).", "r²SCAN+rVV10 single point with independent-particle optics (4 atoms, 294 k-points, 1 k-point for the optics, 8 empty bands): 24 s on 4 vCPUs (Intel Xeon).", "Together these used 6.7 vCPU-minutes."]}}